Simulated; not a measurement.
{"formula": "BaSrAg4", "space_group": "Immm", "property": "electric field gradients and quadrupole couplings", "method": {"name": "r²SCAN", "program": "dft", "known_error": "In our tests on 74 crystals, 83 quadrupole couplings of various elements lay typically 10% from the measured ones, and within 25% four times in five, though small ones can be far off."}, "notes": ["The gradients are for atoms at rest. Vzz is the tensor's principal value of largest size. A coupling is the size of eQVzz/h, for the isotope's tabulated quadrupole moment Q (Stone, IAEA, INDC(NDS)-0833, 2021)."], "caution": "Some of these results are doubtful; see the notes after them.", "structure": {"cell": {"a": 4.787, "b": 8.347, "c": 8.477}, "sites": [["Ba", "2a", 0, 0, 0], ["Sr", "2c", 0.5, 0.5, 0], ["Ag", "8l", 0, 0.3338, 0.2432]], "relaxed_in": "r²SCAN", "starting_structure": "a calculated one from the Alexandria database"}, "values": {"sites": {"Ba": {"Vzz_1e21_V_per_m2": -1.27, "asymmetry": 0.29, "Vzz_axis": "along c", "isotope": "137Ba", "quadrupole_coupling_size_MHz": 7.25, "highest_NQR_line_MHz": 3.68}, "Sr": {"Vzz_1e21_V_per_m2": 0.41, "asymmetry": 0.72, "isotope": "87Sr", "quadrupole_coupling_size_MHz": 2.99, "highest_NQR_line_MHz": 0.476}, "Ag": {"Vzz_1e21_V_per_m2": 8.79, "asymmetry": 0.05}}}, "ground_state": {"method": "r²SCAN", "program": "dft", "energy_above_hull_meV_per_atom": 11, "magnetic_order": "none"}, "notes_on_the_results": {"notes": ["At Sr and Ag, a coarser mesh of k-points may change the gradient by up to a quarter, or by 0.04 × 10²¹ V/m² where it is small."]}, "run_times": {"this_property": ["r²SCAN single point with electric field gradients, 2 runs (6 atoms): 12 s (1,215 k-points) and 16 s (2,560 k-points) on 16 vCPUs (AMD EPYC)."]}}